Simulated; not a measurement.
{"formula": "Na2Pb3PuS6", "space_group": "C2/m", "property": "magnetic ground state among collinear orders", "method": {"name": "r²SCAN+rVV10", "program": "dft", "known_error": "On compounds of Ce, Yb and the actinides in our tests, it told rightly whether a magnet has a net moment or is an antiferromagnet in 29 of 41, and gave moments to 30 of 43 that have no magnetic order."}, "notes": ["The moments are spins alone, and a site's is that within a sphere whose radius is about 0.4 of its atom's shortest bond.", "A label such as S1 counts that element's sites, in the structure's order.", "The values with spin–orbit coupling rest on a further run, with no atom moved and the spins started along c. All the others leave it out. A small change in an actinide's spin doesn't show that the coupling matters little.", "A partly filled 5f shell has several states in r²SCAN, and a calculation can end in one that is up to 0.1 eV per atom above the lowest, with another gap and another ranking of the magnetic orders.", "The moments on plutonium are the spins alone, without the orbital moment, which opposes the spin and is usually as large or larger. The real moments on plutonium, and their order, may be quite different, or they may vanish. With five 5f electrons plutonium's real moment is about 1 μB at most, and with six it is zero, so a larger spin here doesn't mean a larger real moment.", "r²SCAN puts the filled 5f levels of plutonium too high and the empty ones too low, so the real gap may be much wider than r²SCAN's.", "With spin–orbit coupling a gap in r²SCAN+rVV10 is usually too narrow, so it needn't be nearer the real one than the gap without."], "caution": "Some of these results are doubtful; see the notes after them.", "values": {"magnetic_order": "antiferromagnetic", "kind_of_order_is_decided_in_this_method": true, "net_moment_μB_per_formula_unit": 0.0, "site_moments_μB": {"Pu": [4.1, -4.1], "S1": [0.04, -0.04], "S2": [0.05, -0.05]}, "with_spin_orbit": {"sizes_of_spin_moments_μB": {"Pu": 3.85}}, "without_it_on_the_same_k_points": {"sizes_of_spin_moments_μB": {"Pu": 4.1}}, "list_of_orders": [{"order": "spins opposed in all of the Pu–Pu pairs at 7.07 Å, none at 7.08 Å and none at 7.14 Å", "energy_meV_per_magnetic_atom": -1.8}, {"order": "parallel spins", "energy_meV_per_magnetic_atom": 0}, {"order": "the ground state's order (spins opposed in all of the Pu–Pu pairs at 7.07 Å, none at 7.08 Å and all at 7.14 Å)", "energy_meV_per_magnetic_atom": 1.8}, {"order": "spins opposed in none of the Pu–Pu pairs at 7.07 Å, none at 7.08 Å and all at 7.14 Å", "energy_meV_per_magnetic_atom": 2.3}]}, "structure": {"cell": {"a": 7.119, "b": 12.178, "c": 7.123, "beta": 108.63}, "sites": [["Na", "4g", 0, 0.167, 0], ["Pb", "2c", 0, 0, 0.5], ["Pb", "4h", 0, 0.333, 0.5], ["Pu", "2b", 0, 0.5, 0], ["S", "4i", 0.2682, 0, 0.2451], ["S", "8j", 0.234, 0.3449, 0.2278]], "relaxed_in": "r²SCAN+rVV10", "starting_structure": "a calculated one from the Alexandria database"}, "ground_state": {"method": "r²SCAN+rVV10", "program": "dft", "energy_above_hull_meV_per_atom": 10}, "notes_on_the_results": {"notes": ["By their coarse meshes of k-points, the list's energies can be several meV off.", "Spins are opposed in all of the Pu–Pu pairs at 7.05 Å and in half at 7.12 Å. With its spins parallel, the net moment is 4.00 μB per formula unit, which counts the spin outside the spheres too.", "This is the lowest state found from seven collinear starts. The list's distances and energies, per Pu, are from rougher runs with fewer k-points, on the structure relaxed from parallel spins. With the two compared states relaxed and with the full k-points, this state lies 4.1 meV per Pu below parallel spins. The order that is lowest in the list ends 3.2 meV per Pu above this one. The list leaves out further states, from +4.8 up."]}}